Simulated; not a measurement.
{"formula": "BaGd2CuO5", "space_group": "Pnma", "property": "band gap", "method": {"name": "HSE06, without phonons or spin–orbit coupling", "program": "dft", "known_error": "In our tests on 44 magnetic insulators of 3d metals, HSE06 missed the measured gap, mostly an edge of absorption, by 0.7 eV on average, and was usually too wide."}, "notes": ["HSE06's band edges were sought on its k-mesh, at points where the ground state's bands lie at or near their edges, and where its own levels pointed to a narrower gap. So a place that symmetry doesn't fix is usually taken from those bands, and is only rough.", "Excitations within a partly filled d shell can absorb light far below this gap.", "HSE06 with spin–orbit coupling isn't set up here for magnets.", "Coordinates of k are in the reciprocal axes of the conventional cell.", "The remaining notes are on the crystal's structure and ground state.", "r²SCAN can choose the wrong magnetic order, or give one to a crystal that really has none."], "caution": "The crystal's structure or ground state is in some doubt; see the notes after the results.", "values": {"band_gap_eV": 3.63, "gap_type": "indirect", "valence_top_at": "zone-boundary point k = (0.5, 0, 0)", "conduction_bottom_at": "near k = (0.49, 0.35, 0)", "least_direct_gap_eV": 3.74, "least_direct_gap_at": "near k = (0.49, 0.35, 0)", "band_gap_with_spin_orbit_eV": null}, "structure": {"cell": {"a": 12.281, "b": 5.721, "c": 7.239}, "sites": [["Ba", "4c", 0.0944, 0.25, 0.0683], ["Gd", "4c", 0.212, 0.25, 0.6134], ["Gd", "4c", 0.4258, 0.25, 0.8953], ["Cu", "4c", 0.3393, 0.25, 0.2829], ["O", "4c", 0.401, 0.25, 0.5781], ["O", "8d", 0.0673, 0.5098, 0.6674], ["O", "8d", 0.2279, 0.0072, 0.3513]], "relaxed_in": "r²SCAN", "starting_structure": "a calculated one from the Materials Project"}, "ground_state": {"method": "r²SCAN", "program": "dft", "energy_above_hull_meV_per_atom": 0, "band_gap_eV": 1.53, "magnetic_order": "antiferromagnetic"}, "notes_on_the_results": {"notes": ["The remaining notes are on the crystal's structure and ground state.", "In rougher runs, whose k-points may differ, another magnetic order lies only 2.0 meV per Gd or Cu atom above the one that is given, and has a gap in r²SCAN that is about 0.6 eV narrower."]}, "run_times": {"this_property": ["HSE06 single point with band energies (36 atoms, 18 k-points, bands at 10 k-points, spin-polarised): 3.8 min on 32 vCPUs (AMD EPYC)."]}}